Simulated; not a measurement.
{"formula": "Ag2CuFeF7", "space_group": "C2/c", "property": "electric field gradients and quadrupole couplings", "method": {"name": "r²SCAN+U (U = 3 eV on Cu and 2.5 eV on Fe)", "program": "dft", "known_error": "In our tests on 74 crystals, none a known magnet or with a U, 83 quadrupole couplings lay typically 10% from the measured ones, but small ones can be far off, and in four salts with nearly degenerate d orbitals Fe's Mössbauer splittings were mostly 1.6 to 3 times too large."}, "notes": ["The gradients are for atoms at rest. Vzz is the tensor's principal value of largest size. A coupling is the size of eQVzz/h, for the isotope's tabulated quadrupole moment Q (Stone, IAEA, INDC(NDS)-0833, 2021). A site's number counts its element's sites in the structure's order.", "The gradients are those of the magnetic state, whose order, uneven filling of the orbitals or slight distortion can give a site a gradient or an asymmetry that the structure's symmetry forbids. Where it makes a site's atoms differ, the largest is given. An NQR line leaves out the hyperfine field of that order, which would split it.", "The remaining notes are on the crystal's structure and ground state.", "In our tests on five chlorides and bromides, the gap in r²SCAN with a U was up to 1.5 eV too narrow. We have tested no fluoride, whose gap may be several eV too narrow.", "r²SCAN+U can choose the wrong magnetic order, or give one to a crystal that really has none.", "Where Cu is beyond divalent, the gap and the moments can be false: r²SCAN with a U gave both to LaCuO₃, whose films are paramagnetic metals (Wang et al., arXiv:2504.07369, 2025).", "With a U, an order of the d orbitals can distort a crystal far more than it really does."], "caution": "Some of these results are doubtful; see the notes after them.", "values": {"sites": {"Ag1": {"Vzz_1e21_V_per_m2": 7.51, "asymmetry": 0.66}, "Ag2": {"Vzz_1e21_V_per_m2": 7.21, "asymmetry": 0.89}, "Cu": {"Vzz_1e21_V_per_m2": -21.9, "asymmetry": 0.89, "Vzz_axis": "at 89° to its shortest bond (to F)", "isotope": "63Cu", "quadrupole_coupling_size_MHz": 117, "highest_NQR_line_MHz": 65.5}, "Fe": {"Vzz_1e21_V_per_m2": 3.87, "asymmetry": 0.97}, "F1": {"Vzz_1e21_V_per_m2": 9.55, "asymmetry": 0.07}, "F2": {"Vzz_1e21_V_per_m2": 5.46, "asymmetry": 0.55}, "F3": {"Vzz_1e21_V_per_m2": 8.66, "asymmetry": 0.6}, "F4": {"Vzz_1e21_V_per_m2": 8.13, "asymmetry": 0.39}}}, "structure": {"cell": {"a": 12.622, "b": 7.488, "c": 7.543, "beta": 124.56}, "sites": [["Ag", "4a", 0, 0, 0], ["Ag", "4c", 0.25, 0.25, 0], ["Cu", "4d", 0.25, 0.25, 0.5], ["Fe", "4b", 0, 0.5, 0], ["F", "4e", 0, 0.5705, 0.25], ["F", "8f", 0.1167, 0.3083, 0.1528], ["F", "8f", 0.1411, 0.3363, 0.5957], ["F", "8f", 0.1577, 0.0316, 0.4231]], "relaxed_in": "r²SCAN+U (U = 3 eV on Cu and 2.5 eV on Fe)", "starting_structure": "a guess, made by putting other elements into another crystal's structure, and relaxing or resizing it with learned potentials"}, "ground_state": {"method": "r²SCAN+U", "program": "dft", "energy_above_hull_meV_per_atom": 7, "magnetic_order": "antiferromagnetic"}, "notes_on_the_results": {"notes": ["By Löwdin's projections, Cu's d orbitals hold 9.16 electrons, and dxy + dx²−y² − (dxz + dyz)/2 − dz² is −0.70, with z along the axis of Vzz. These counts move charge from anions to cations, so they compare only between sites with like neighbours, and to about 0.03 electron. A positive imbalance makes Vzz more positive, but uneven p orbitals, which aren't counted, often outweigh it.", "Where the asymmetry is near 1, Vzz's sign and axis say little.", "The remaining notes are on the crystal's structure and ground state.", "The crystal's relaxation began in space group Imma with 22 atoms in the primitive cell, and didn't keep that symmetry.", "The electrons with a U may settle in several states, and this is the lowest that a search found in this cell."]}, "run_times": {"this_property": ["r²SCAN+U single point with electric field gradients (22 atoms, 5×5×5 k-mesh, spin-polarised): 60 s on 16 vCPUs (AMD EPYC).", "r²SCAN+U single point (22 atoms, 5×5×5 k-mesh, spin-polarised): 68 s on 16 vCPUs (AMD EPYC).", "Together these used 34 vCPU-minutes."]}}